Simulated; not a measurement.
{"formula": "Cd2BeO3", "space_group": "Cmc2_1", "property": "point defect", "of": {"defect": "C on O's site", "site": ["O", "8b", 0.1367, 0.1936, 0.5453]}, "method": {"name": "HSE06 supercell at one k-point, with the atoms held where r²SCAN left them after a search in PBEsol, and corrected for its size", "program": "VASP 6.6.1, with our DFT code for the band gap and the permittivities, and pydefect 0.10.1 for the correction"}, "notes": ["VASP then ran HSE06 on six of the defect's structures and on the perfect cell, with the atoms held. Those are the states that were stable in r²SCAN or might become so, and the hybrid hasn't tested any other charge. The valence-band top is the perfect cell's highest level, moved by r²SCAN's step from its k-point to the true top, and the gap of 2.1 eV is HSE06's by our DFT code.", "The remaining notes are on the crystal's structure and ground state.", "The gap of an oxide of Zn, Cd, In or tetravalent Sn in r²SCAN is often half the real one."], "caution": "Some of these results are doubtful; see the notes after them.", "values": {"host_band_gap_eV": 2.15, "stable_charges": null, "transition_levels": [{"charges": "+4/+3", "above_valence_band_eV": null, "below_conduction_band_eV": null}, {"charges": "+3/+2", "above_valence_band_eV": null, "below_conduction_band_eV": null}, {"charges": "+2/+1", "above_valence_band_eV": null, "below_conduction_band_eV": null}, {"charges": "+1/0", "above_valence_band_eV": null, "below_conduction_band_eV": null}]}, "structure": {"cell": {"a": 10.066, "b": 5.78, "c": 4.972}, "sites": [["Cd", "8b", 0.1554, 0.186, 0], ["Be", "4a", 0, 0.3484, 0.4795], ["O", "4a", 0, 0.4127, 0.1562], ["O", "8b", 0.1367, 0.1936, 0.5453]], "relaxed_in": "r²SCAN", "starting_structure": "a calculated one from the Alexandria database"}, "ground_state": {"method": "r²SCAN", "program": "our DFT code", "energy_above_hull_meV_per_atom": 82, "magnetic_order": "none"}, "notes_on_the_results": {"notes": ["Charges from +4 to −2 were calculated, in a supercell of 72 atoms whose images lie 9.9 Å apart. There, at one mean-value k-point, away from Γ, VASP relaxed 27 defect structures with PBEsol, and then, with r²SCAN, the best at each charge that the defect held. A relaxation stops, often at its first step in the second functional, once it is predicted to gain under 4 meV more in the first or 8 meV in the second, and that gain is counted. One that runs out of steps may have up to 50 meV left. The size correction (after Kumagai and Oba) uses a static permittivity of 9.6 to 14.1 by axis. Of two sites it is on the one that is lowest at a charge of −2, by 1.44 eV in PBEsol. Its other charges were started only there, and on another site its levels may differ.", "As the Fermi level rises through the gap, the defect's charge seems to go from +4 to +3, then +2, then +1, then 0. (+4/+3) isn't settled: at a charge of +3, no state was found that holds its electron, but with a calculated band mass of 0.26 free-electron masses that would be bound too tightly for a hydrogen-like model. (+3/+2) isn't settled: at a charge of +3, no state was found that holds its electron, but with a calculated band mass of 0.26 free-electron masses that would be bound too tightly for a hydrogen-like model. (+2/+1) isn't settled: at a charge of +2, a further electron may well be held like the one before it, but this method can't show by how much. (+1/0) isn't settled: at a charge of +1, a further electron may well be held like the one before it, but this method can't show by how much. It isn't known whether the defect can turn negative.", "Counting from the valence-band top, the study from r²SCAN's energies, in the same gap, has (+4/+3) not settled; (+3/+2) not settled; (+2/+1) not settled; (+1/0) not settled. Not all of that study's levels are settled.", "At a charge of +4, it has 2 O at 1.27 to 1.31 Å and 1 Cd at 2.13 Å, where O had 1 Be at 1.67 Å and 3 Cd at 2.21 to 2.27 Å (of which 2 Cd are now 3.38 to 3.96 Å away and 1 Be is now 2.63 Å away), and lies 1.6 Å off the site, and one Cd atom has moved 1.4 Å off its site.", "In HSE06 some of the charge is in a band at a charge of +3, so that state is left out.", "These further numbers aren't settled. A state at a charge of +3 isn't counted, since some of the charge is in a band. If it is counted, then by HSE06's own states, at +4, +3, +2, +1, 0 and −1, (+4/+3) lies 0.44 eV below the conduction-band bottom, the metastable (+2/+1) lies 0.27 eV below the conduction-band bottom, the metastable (+1/0) lies 0.05 eV below the conduction-band bottom and (+3/+2) lies 0.48 eV inside the conduction band. The energy of so spread an electron depends on the cell. At its one k-point, the perfect crystal's lowest empty level lies 0.78 eV above the conduction-band bottom, and the electron gains up to 0.15 eV by exchange with itself.", "No charge more positive than +4 was calculated, though it may reach one, so a level may be missing. Only the nearest neighbours are listed, so longer bonds may be left out."], "on_the_method": {"known_error": "Only two deep acceptors' levels were checked, which were 0.06 and 0.13 eV deeper than measured."}}, "run_times": {"this_property": ["Our DFT code, r²SCAN single point (12 atoms, 72 k-points): 12 s on 4 vCPUs (Intel Xeon Platinum 8259CL).", "Our DFT code, HSE06 single point with band energies (12 atoms, 150 k-points, bands at 3 k-points): 47 s on 16 vCPUs (AMD EPYC).", "Our DFT code, r²SCAN single point with band energies (12 atoms, 150 k-points, bands at 4 k-points): 7 s on 4 vCPUs (AMD EPYC 9R45).", "Our DFT code, r²SCAN DFPT Γ-point phonons, permittivity and Born charges with their ground state (12 atoms, 160 k-points, further k-points of its own for the field's response): 1.7 min on 16 vCPUs (AMD EPYC).", "pydefect, finite-size charge corrections, 34 runs: 2 to 4 s each on 4 vCPUs, summing to 78 s.", "Its runs, timed or not, include those on the perfect crystal, and the semilocal search for the defect's structures."]}}